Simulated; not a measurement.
{"formula": "ZrSiTe", "space_group": "P4/nmm", "property": "Seebeck coefficient against doping and temperature", "of": {"carriers": "holes"}, "method": {"name": "Boltzmann equation at a constant relaxation time, on HSE06's bands with spin–orbit coupling, as our own script fitted them to its levels and r²SCAN's", "program": "The DFT code and BoltzTraP2 26.3.1", "known_error": "In our tests on five undoped semimetals at 300 K, it had the wrong sign in two, and missed the measured coefficients by 8 to 79 μV/K, while it gave another, Fe₂VAl, a false gap of about 1 eV. In later tests with the DFT code on ScAs and WSi₂, whose bands overlap by over 1 eV, it had the right signs, and missed their small coefficients by up to 7 μV/K. Our only test on a doped crystal whose bands overlap by over 0.1 eV in r²SCAN was Cu₃SbSe₄, which is really a semiconductor, and there it missed measured coefficients by up to 370 μV/K. Our checks add no k-points between the lines that a note describes, so a value can occasionally be off by several times what they show, above all where many bands cross near an edge, as in a supercell."}, "notes": ["Each mass is that of one parabolic band with as many holes and the same conductivity or Seebeck coefficient. Those are of the holes alone, and count the undoped crystal's own among them.", "The values without an axis are for grains of all orientations side by side.", "While one sign of carrier conducts, the coefficient depends on how the relaxation time changes with energy, and not on its length. The second set of values has scattering in proportion to the density of states, which in doped crystals missed measurements by more, nearly always falling short, and sometimes had the wrong sign. Among undoped semimetals it had the measured sign in CoSi, NbP, NbAs, TaAs and ScAs, but on r²SCAN's bands not in Fe₂VAl.", "Doping only moves the Fermi level in the static crystal's bands, which is crude at 10²¹ per cm³. Phonon drag and polarons are left out, and whether the crystal can be so doped or so heated isn't calculated."], "caution": "Some of these results are doubtful; see the notes after them.", "values": {"net_doping_per_cm3": [1e+18, 1e+19, 1e+20, 1e+21], "seebeck_coefficient_microvolt_per_K": {"300 K": [-5, -5, -6, -9], "600 K": [-9, -9, -10, -5], "900 K": [-9, -9, -9, 2]}, "seebeck_coefficient_with_scattering_by_density_of_states_microvolt_per_K": {"300 K": [3, 3, 3, 7], "600 K": [8, 8, 8, 11], "900 K": [12, 12, 12, 12]}, "seebeck_coefficient_by_axis_microvolt_per_K": {"a": {"300 K": [-4, -4, -5, -9], "600 K": [-8, -8, -8, -5], "900 K": [-7, -7, -7, 2]}, "c": {"300 K": [-27, -27, -28, -1], "600 K": [-40, -40, -40, 0], "900 K": [-41, -41, -40, -1]}}, "conductivity_over_relaxation_time_1e18_per_ohm_m_s": {"300 K": [240, 240, 240, 210], "600 K": [240, 240, 240, 210], "900 K": [240, 240, 230, 220]}, "conductivity_over_relaxation_time_by_axis_1e18_per_ohm_m_s": {"a": {"300 K": [340, 340, 340, 300], "600 K": [340, 340, 340, 310], "900 K": [340, 340, 330, 320]}, "c": {"300 K": [37, 37, 35, 23], "600 K": [37, 37, 35, 27], "900 K": [38, 38, 37, 32]}}, "undoped_seebeck_coefficient_microvolt_per_K": {"300 K": -5, "600 K": -9, "900 K": -9}, "undoped_seebeck_coefficient_with_scattering_by_density_of_states_microvolt_per_K": {"300 K": 3, "600 K": 8, "900 K": 12}, "undoped_seebeck_coefficient_by_axis_microvolt_per_K": {"a": {"300 K": -4, "600 K": -8, "900 K": -7}, "c": {"300 K": -27, "600 K": -40, "900 K": -41}}, "undoped_conductivity_over_relaxation_time_1e18_per_ohm_m_s": {"300 K": 240, "600 K": 240, "900 K": 240}, "undoped_conductivity_over_relaxation_time_by_axis_1e18_per_ohm_m_s": {"a": {"300 K": 340, "600 K": 340, "900 K": 340}, "c": {"300 K": 37, "600 K": 37, "900 K": 38}}, "undoped_carriers_of_each_sign_per_cm3": {"300 K": 6.8e+20, "600 K": 7.1e+20, "900 K": 7.7e+20}, "fermi_level_below_the_valence_band_top_eV": {"300 K": [0.35, 0.35, 0.36, 0.49], "600 K": [0.35, 0.35, 0.37, 0.49], "900 K": [0.36, 0.36, 0.37, 0.49]}, "conductivity_mass_in_electron_masses": {"300 K": [0.17, 0.17, 0.17, 0.2], "600 K": [0.17, 0.17, 0.17, 0.21], "900 K": [0.18, 0.18, 0.18, 0.21]}, "seebeck_mass_in_electron_masses": {"300 K": [0.51, 0.51, 0.51, 0.58], "600 K": [0.53, 0.53, 0.54, 0.64], "900 K": [0.58, 0.58, 0.58, 0.67]}, "highest_power_factor_over_relaxation_time_1e10_W_per_m_K2_s": {"900 K": null}, "doping_at_that_power_factor_per_cm3": {"900 K": null}, "seebeck_coefficient_at_that_power_factor_microvolt_per_K": {"900 K": null}, "overlap_of_these_bands_eV": 0.59}, "structure": {"origin_choice": 2, "cell": {"a": 3.683, "c": 9.877}, "sites": [["Zr", "2c", 0.25, 0.25, 0.2156], ["Si", "2a", 0.75, 0.25, 0], ["Te", "2c", 0.25, 0.25, 0.6485]], "relaxed_in": "r²SCAN+rVV10", "starting_structure": "a measured one from the Crystallography Open Database"}, "ground_state": {"method": "r²SCAN+rVV10", "program": "dft", "energy_above_hull_meV_per_atom": 0, "magnetic_order": "none"}, "notes_on_the_results": {"notes": ["The bands are r²SCAN's, corrected by a fit to HSE06's own levels at 71 k-points. Near the edges the fit misses a point that is left out of it by about 8 meV, on average.", "The bands have an overlap of 0.59 eV. A narrow gap or an overlap can change much with the method, and these results with it.", "Within 0.3 eV of their top, the valence bands have maxima at a point near k = (0.17, 0.17, 0.36) (4 valleys). Here k is in the reciprocal axes of the conventional cell. Valleys with a barrier of under 15 meV between them count as one. Where two bands cross, the interpolation can make the crossing look like a valley.", "The sums count the calculated bands' states within 1.2 eV of the band edges, with BoltzTraP2's limit on the Fermi function's argument (fd._FD_XMAX) set to 60. For the second set, our script finds the mean squared velocity at each energy in bins of 0.005 meV, on up to eight randomly shifted k-meshes.", "BoltzTraP2 interpolated the bands from 1,427 k-points that symmetry leaves distinct, and misses further points near the edges by about 4 meV. The crystal's lattice planes lie up to 9.9 Å apart, so each k-point near a band edge was put on a line of 12 across the zone, at right angles to those planes. As a check, the sums were repeated with lines of half as many, and with a Fourier series that is smoother from one line to the next, and on a coarser mesh of the interpolated bands, each time with other random shifts. That changes the given tables of Seebeck coefficients and conductivities by 4% or less, with a coefficient's size taken as at least 86 μV/K and at most 500. Any that it changes by over 5%, or doesn't give, is null, as is an axis's coefficient wherever its conductivity is. So is any mass or power factor that rests on one, or itself changes by over 10%, or whose best doping isn't settled.", "If the real crystal has a gap, even HSE06 may leave it too narrow or closed, since the structure was relaxed without one, which can move the bonds that set it.", "The undoped crystal's own electrons and holes change the coefficient by 10 μV/K or more up to 10²¹ per cm³ at 300 K, up to 10²¹ at 600 K and up to 10²¹ at 900 K, and the second set's often at heavier doping and lower temperature too. Those values, of which some even have their sign reversed, hang on the overlap, and on giving electrons and holes the same relaxation time.", "The undoped values hang on the overlap, and the coefficient above all on the assumption that electrons and holes have the same relaxation time. At 300, 600 and 900 K the two sets disagree even in its sign, so the bands alone don't settle it.", "The highest power factor is sought among the dopings of 10¹⁷ to 10²¹ per cm³ that give the coefficient the carriers' own sign, and leave the Fermi level within 0.5 eV of the overlap. At 300 and 600 K there is no such doping."]}, "run_times": {"this_property": ["r²SCAN single point, 2 runs (6 atoms): 6 s (72 k-points) and 11 s (726 k-points) on 4 vCPUs (AMD EPYC).", "r²SCAN single point with band energies, 3 runs (6 atoms, 324 k-points): from 10 s (bands at 25 k-points) to 12 s (bands at 164 k-points) on 4 vCPUs (AMD EPYC), summing to 33 s.", "r²SCAN single point with band energies (6 atoms, 324 k-points, bands at 495 k-points): 7 s on 16 vCPUs (AMD EPYC).", "r²SCAN+SOC single point with band energies, 14 runs (6 atoms, 384 k-points): from 9 s (bands at 4 k-points) to 63 s (bands at 194 k-points) on 16 vCPUs, summing to 5.8 min.", "Gaussian-process model of a hybrid's correction to the bands, 4 runs: 2 to 3 s each on 4 vCPUs (Intel Xeon), summing to 10 s.", "HSE06+SOC single point with band energies, 3 runs (6 atoms, 50 k-points, light settings): from 50 s (bands at 18 k-points) to 62 s (bands at 23 k-points) on 16 vCPUs (AMD EPYC), summing to 2.8 min.", "BoltzTraP2, band interpolation and Boltzmann transport, 4 runs (6 atoms, 7 bands): from 23 s to 70 s (both of those: 1,427 irreducible k-points) on 4 vCPUs (AMD EPYC), summing to 3.0 min.", "BoltzTraP2, band interpolation and search for valleys (6 atoms, 7 bands, 659 irreducible k-points): 18 s on 4 vCPUs (AMD EPYC).", "Together these used 2.6 vCPU-hours."]}}